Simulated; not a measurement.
{"material": "amorphous Si₇₁Al₂₄Mg₅ oxide", "family": "silicate glasses and oxynitrides", "design": {"base": "Si", "second": "Al", "second_percent": 24, "third": "Mg", "third_percent": 5, "fourth": null, "fourth_percent": 0, "nitrogen": 0}, "nominal_atomic_percent": {"Al": 8.48, "Mg": 1.77, "O": 64.66, "Si": 25.09}, "method": "One cell of this glass, which learned potentials quenched from the melt and DFT then relaxed. One cell's values scatter about the glass's. Springs kept the hot anions from pairing. So fast a quench leaves more disorder than a real glass has, and the composition may really crystallise or unmix. VASP then calculated the cells in r²SCAN+rVV10 at one k-point, without spin. A cell counts as relaxed if no force is over 0.15 eV/Å. A learned potential proposes how the ions follow a strain or a field, and directions in which it slides are pinned. That can leave one cell's modulus a fifth too high. The moduli are Voigt's averages, an upper bound. Neighbours are counted within 1.32 times the cation's usual distance to its three nearest anions, and their means are over the cations. The mean bond length averages each kind of bond's median. The formation energy is from the elements' crystals and molecules, whose runs had their own cutoff and k-meshes, with no correction. The electrons' responses are plain r²SCAN's. The spectrum is of independent electrons on a finer mesh, with the empty bands raised by HSE06's shift. Tauc's line is fitted where α is 30,000 to 200,000 per cm, and no gap is given where it ends well below the cells' lowest transitions. The index is at 633 nm, from ε∞ in a finite field, with that spectrum's dispersion.", "check_against_measurements": {"summary": "Against measurements on dense films and bulk glasses of oxides and oxynitrides, this method's mean error, and its root-mean-square error in a change, were: density 1% low and 5% (45 cases); Young's modulus 18% low and 21% (29 cases); index 1% high and 3% (34 cases); dielectric constant κ 3% low and 37% (76 cases); Tauc gap 13% low and 23% (31 cases, and 1 with no value). Over amorphous materials of all sorts, they were 1% high and 2% for 50 bond lengths, and 1% high and 13% for 53 coordination numbers. No formation energy or thermal conductivity was compared.", "properties": {"density": {"bar": "met", "least_change_taken_as_resolved": "12%"}, "Young's modulus": {"bar": "missed, with an error in a change of 21% (23% among films), against a bar of 11% and 64% for predicting no change", "least_change_taken_as_resolved": "26%"}, "refractive index": {"bar": "missed, with an error in a change of 4.1% among films, against a bar of 3.5% and 19% for predicting no change", "least_change_taken_as_resolved": "7%"}, "dielectric constant κ": {"bar": "missed, with an error in a change of 37% (45% among films), against a bar of 15% and 90% for predicting no change", "least_change_taken_as_resolved": "57%"}, "Tauc gap": {"bar": "missed, with an error in a change of 23%, against a bar of 9% and 39% for predicting no change", "least_change_taken_as_resolved": "26%"}, "mean bond length": {"bar": "missed, with an error in a change of 2.7% among films, against a bar of 2% and 22% for predicting no change", "least_change_taken_as_resolved": "4%"}, "mean coordination number": {"bar": "missed, with an error in a change of 13% (15% among films), against a bar of 10% and 69% for predicting no change", "least_change_taken_as_resolved": "17%"}}}, "atoms_in_the_cell": {"Al": 8, "Mg": 2, "O": 64, "Si": 25}, "density_g_per_cm3": 2.443, "youngs_modulus_gpa": 67.274, "mean_coordination": 4.086, "mean_bond_length_angstrom": 1.689, "formation_energy_ev_per_atom": -2.989, "static_dielectric_constant": 4.743, "refractive_index": 1.517, "tauc_gap_ev": 6.618, "bulk_modulus_gpa": 48.218, "shear_modulus_gpa": 26.539, "electronic_dielectric_constant": 2.274, "hse06_gap_between_levels_at_gamma_ev": 6.325, "failures": [], "structure_from_the_learned_potential": {"cubic_cell_side_angstrom": 11.101, "positions_angstrom": {"Al": [[6.26, 7.972, 5.008], [9.837, 9.484, 10.31], [8.973, 4.418, 3.578], [6.365, 3.468, 7.954], [5.515, 1.549, 10.735], [8.314, 5.113, 9.472], [3.918, 3.462, 8.909], [2.046, 4.041, 0.561]], "Mg": [[10.864, 6.026, 10.826], [8.227, 5.374, 6.124]], "O": [[0.591, 6.861, 4.451], [2.959, 5.818, 3.345], [10.702, 4.453, 3.846], [2.533, 2.571, 4.715], [1.509, 7.805, 2.231], [7.652, 3.899, 10.532], [3.192, 3.711, 10.419], [10.784, 10.911, 9.294], [0.569, 9.124, 7.314], [5.017, 7.42, 7.783], [4.678, 9.959, 8.595], [0.235, 9.549, 3.399], [10.016, 5.346, 9.018], [6.043, 2.71, 1.116], [2.225, 10.188, 9.885], [8.196, 3.642, 4.978], [3.06, 8.922, 6.947], [5.107, 4.82, 8.384], [1.929, 3.192, 2.058], [10.998, 8.19, 9.851], [5.489, 9.211, 5.987], [6.318, 2.254, 3.764], [10.361, 5.318, 6.323], [1.809, 0.219, 7.618], [4.162, 4.539, 5.33], [4.045, 7.235, 1.598], [9.667, 1.132, 7.208], [9.315, 10.466, 0.537], [8.45, 6.006, 4.123], [9.589, 8.195, 4.988], [1.842, 5.782, 0.84], [8.254, 4.04, 2.075], [0.887, 6.555, 8.028], [9.905, 7.572, 2.573], [4.349, 9.19, 11.07], [10.04, 2.42, 9.397], [4.531, 6.664, 10.227], [6.485, 7.69, 0.54], [1.805, 10.392, 5.229], [8.302, 8.747, 9.954], [7.509, 7.407, 6.264], [5.304, 6.659, 4.431], [6.971, 6.489, 9.36], [8.831, 6.336, 10.951], [10.482, 0.309, 4.915], [1.601, 4.736, 5.75], [8.551, 1.82, 0.776], [0.451, 4.014, 10.82], [8.685, 9.971, 6.554], [8.329, 0.492, 9.502], [7.973, 0.988, 5.198], [0.76, 3.839, 8.165], [4.004, 1.866, 2.644], [9.624, 7.735, 7.654], [5.07, 4.402, 2.88], [1.444, 0.834, 3.166], [5.497, 2.52, 9.215], [4.057, 0.687, 10.507], [1.387, 1.733, 9.702], [7.777, 4.486, 7.873], [6.294, 2.621, 6.46], [3.213, 3.175, 7.329], [7.35, 8.372, 3.664], [6.584, 0.264, 0.166]], "Si": [[0.324, 5.335, 4.961], [5.367, 6.339, 8.892], [0.268, 7.951, 3.252], [2.593, 6.639, 1.995], [2.879, 3.693, 5.846], [0.711, 10.878, 4.145], [9.206, 0.272, 5.901], [5.31, 2.818, 2.66], [2.44, 2.14, 3.139], [8.821, 8.369, 6.399], [7.717, 3.198, 0.856], [4.635, 8.935, 7.308], [4.87, 7.72, 0.325], [4.413, 5.424, 3.999], [3.888, 10.291, 10.002], [0.422, 3.04, 9.544], [7.163, 2.387, 5.14], [8.167, 0.402, 0.078], [0.032, 7.925, 8.233], [1.346, 0.219, 9.16], [8.722, 7.558, 3.726], [7.696, 7.434, 10.594], [1.854, 9.938, 6.747], [11.082, 5.206, 7.805], [9.644, 1.0, 8.786]]}}, "structure_relaxed_by_dft": {"cubic_cell_side_angstrom": 11.06, "positions_angstrom": {"Al": [[6.236, 7.956, 4.985], [9.803, 9.45, 10.253], [8.958, 4.394, 3.56], [6.365, 3.439, 7.936], [5.487, 1.53, 10.708], [8.301, 5.1, 9.434], [3.915, 3.437, 8.886], [2.032, 4.043, 0.562]], "Mg": [[10.837, 6.022, 10.808], [8.202, 5.343, 6.099]], "O": [[0.605, 6.856, 4.451], [2.923, 5.786, 3.351], [10.687, 4.446, 3.81], [2.516, 2.552, 4.703], [1.528, 7.808, 2.241], [7.629, 3.882, 10.479], [3.184, 3.703, 10.392], [10.724, 10.869, 9.241], [0.566, 9.092, 7.269], [5.008, 7.385, 7.732], [4.677, 9.918, 8.582], [0.194, 9.532, 3.375], [9.999, 5.337, 8.991], [6.015, 2.702, 1.1], [2.203, 10.127, 9.828], [8.181, 3.612, 4.955], [3.059, 8.893, 6.924], [5.104, 4.787, 8.355], [1.896, 3.215, 2.064], [10.973, 8.161, 9.818], [5.492, 9.205, 5.968], [6.282, 2.256, 3.742], [10.324, 5.303, 6.29], [1.795, 0.23, 7.57], [4.167, 4.501, 5.306], [4.051, 7.176, 1.611], [9.577, 1.168, 7.187], [9.282, 10.404, 0.542], [8.425, 5.974, 4.114], [9.557, 8.165, 4.968], [1.822, 5.782, 0.838], [8.217, 4.038, 2.067], [0.917, 6.526, 7.986], [9.88, 7.525, 2.554], [4.31, 9.149, 11.053], [9.978, 2.421, 9.386], [4.512, 6.646, 10.18], [6.468, 7.665, 0.541], [1.817, 10.337, 5.177], [8.268, 8.72, 9.885], [7.478, 7.375, 6.239], [5.27, 6.651, 4.412], [6.955, 6.463, 9.32], [8.808, 6.315, 10.918], [10.467, 0.325, 4.935], [1.611, 4.726, 5.741], [8.513, 1.802, 0.791], [0.444, 4.008, 10.786], [8.663, 9.936, 6.547], [8.268, 0.485, 9.481], [7.939, 0.96, 5.135], [0.749, 3.803, 8.123], [3.972, 1.871, 2.617], [9.598, 7.69, 7.629], [5.043, 4.403, 2.845], [1.422, 0.841, 3.132], [5.485, 2.489, 9.187], [4.016, 0.689, 10.479], [1.368, 1.718, 9.676], [7.767, 4.466, 7.838], [6.28, 2.588, 6.445], [3.204, 3.148, 7.317], [7.324, 8.343, 3.637], [6.538, 0.24, 0.196]], "Si": [[0.339, 5.324, 4.941], [5.354, 6.313, 8.85], [0.272, 7.935, 3.245], [2.584, 6.62, 2.001], [2.877, 3.67, 5.835], [0.705, 10.845, 4.121], [9.167, 0.278, 5.883], [5.281, 2.817, 2.634], [2.415, 2.143, 3.123], [8.791, 8.334, 6.384], [7.689, 3.189, 0.849], [4.634, 8.912, 7.283], [4.854, 7.686, 0.333], [4.391, 5.408, 3.983], [3.862, 10.247, 9.976], [0.407, 3.028, 9.514], [7.136, 2.365, 5.113], [8.124, 0.38, 0.103], [0.049, 7.89, 8.199], [1.331, 0.212, 9.115], [8.692, 7.524, 3.705], [7.674, 7.411, 10.55], [1.853, 9.904, 6.704], [11.054, 5.186, 7.769], [9.577, 1.008, 8.763]]}}, "run_times": ["melt and quench on the learned potential PET-MAD-S 1.6 (with VASP's single points, to correct its pressure), 6 runs (99 to 102 atoms): 3,225 to 3,565 s each on 4 vCPUs (Intel Xeon).", "r²SCAN+rVV10 relaxation in VASP, 6 runs (99 to 102 atoms): 324 to 429 s each on 16 vCPUs (AMD EPYC).", "r²SCAN response to a field in VASP, 4 runs (99 to 102 atoms): 1,233 to 1,913 s each on 16 vCPUs (AMD EPYC).", "r²SCAN response to a field in VASP (again, by damped steps, as the Born charges had missed their sum rule), 3 runs (99 to 102 atoms): 1,184 to 1,600 s each on 16 vCPUs (AMD EPYC, Intel Xeon).", "r²SCAN+rVV10 force constants in VASP, 4 runs (99 to 102 atoms): 482 to 623 s each on 16 vCPUs (AMD EPYC).", "r²SCAN+rVV10 elastic constants in VASP, 6 runs (99 to 102 atoms): 667 to 1,170 s each on 16 vCPUs (AMD EPYC).", "HSE06 levels in VASP, 4 runs (99 to 102 atoms): 137 to 887 s each on 16 vCPUs (AMD EPYC).", "r²SCAN optical spectrum in VASP, 4 runs (99 to 102 atoms): 535 to 1,360 s each on 16 vCPUs (AMD EPYC)."]}